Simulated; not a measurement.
{"film": "amorphous In–W oxide (In:W = 14:1)", "defect": "one added H", "series": "Added H atoms in amorphous In–W oxide (In:W = 14:1), from site to site", "method": "Plane-wave PAW DFT in our DFT code, at the one k-point (¼, ¼, ¼) and at the film's own fixed lattice. r²SCAN found the structures, with the middle of a smooth cutoff at 330 eV in the searches and then at 540 eV. HSE06, DD-PBE0 and HISS are single points at those structures, at 510 eV. DD-PBE0 has 1/ε∞ = 0.24 of exact exchange, by the film's calculated ε∞, and HISS is a double range-separated hybrid. An even number of electrons was relaxed without spin, and then tested for a lower magnetic state in r²SCAN, but in the hybrids' single points only at saddles with a narrow gap, and where W has about a fifth or more of r²SCAN's highest filled level. \"HSE06, relaxed\" is no single point, but has each structure converged again in HSE06. At each charge DFT relaxed starting structures about the site, and for a full shell that stayed there a learned potential proposed more. The lowest form at the site was taken, which needn't be the lowest in the cell. Where hops were searched, it then settled, step by step, into any lower minimum that it reaches with its electrons kept, either over less than 0.2 eV or, if that minimum is no hop away, by a way no higher than its lowest hop. Values are for the settled form unless they say otherwise. No search was made for single electrons on one or two W ions, which r²SCAN may not hold. H was searched throughout one sphere, of radius 3.5 Å about an O, so its forms lie at different places. At +1 it's a hydroxyl. At −1 it was searched as H⁻ on metal, and separately as a hydroxyl beside two electrons that metals trap within 4.2 Å of the H, and a level takes the lower of those in each method unless it says otherwise. That second search mostly began by drawing two metals together as the O between them made way, or by making room for a lone pair on any Sn, Sb or Ge. It had no learned potential, hops or settling, so how fast its form arises is unknown, and charge 0 wasn't started from it. A hop moves an O or H by over 1.5 Å to another site, or changes what an H is bonded to. It keeps any trapped electrons at every minimum and saddle on its way, and in r²SCAN has a barrier back of at least 0.15 eV. Its barrier is r²SCAN's highest saddle over the start, with no zero-point energy or correction for images. Where it has several, those within 0.1 eV of that one were tested too, and some lower ones, as where its prefactor is large. Its rate adds the waiting time over any of them that lengthens the wait by a quarter or more in some method. An untested one may still be the slowest. A rate is along that one way, and counts no time in any minimum but the start. A hop's end may fall further. A single hop may be undone, so these aren't the activation energies of diffusion. Climbing-image nudged elastic bands (NEBs) ran towards the likeliest neighbouring minima. A saddle was sought at each hump, and any that converged was relaxed down both sides, until saddles, or NEBs with no hump, joined the two ends, or a few rounds had run. The lowest hops found are given, with each sort of end in turn. Rates are from harmonic transition-state theory with quantum modes and no thermal expansion, times Skodje and Truhlar's tunnelling factor for a parabolic barrier. A prefactor is one saddle's rate divided by exp(−barrier/kT), so it includes the zero-point energy, which the barrier leaves out. Every method's rate has r²SCAN's prefactor, in which any other mode within 15 cm⁻¹ of zero counts as 15. The modes are the whole cell's, at the lower cutoff. Structures and charges are r²SCAN's. A metal counts as bonded to O and to H within 2.65 and 2.45 Å for In and 2.55 and 2.25 Å for W. A bond to O is broken or made if it passes that by 0.15 Å on both sides. Coordinates are in Å from the O, the vacant site, the H or the middle of two H.", "film's_making": "The film is modelled by 6 cubic and periodic cells of 156 atoms, with no surface and no hydrogen of their own. They're fully oxidised (In at +3, W at +6), so no cation dopes them, and they have no carriers. A learned potential cooled each from a melt, at 30 K/ps from 1,900 to 700 K, at no pressure. Its cations began mixed at random, and cells so small can't show whether they would separate. 1 more of this film's cells was dropped for beginning to crystallise. r²SCAN relaxed the cells to zero pressure, though a cube keeps a shear stress, mostly of 1 to 2 GPa, and aged them: it put a vacancy (neutral, and +2) or a proton at each O, or a hydride beside each metal atom, relaxed, undid that and relaxed again, and kept forms that were over 0.04 eV lower with no O–O or metal–metal bond. A wider search can still find lower ones. A sputtered or ALD film isn't made so, and its structure may differ.", "known_errors": "A random sample of defects was repeated, across some tens of amorphous oxides of In or Sn with various other cations. At the same structures, 55 r²SCAN barriers differed in VASP by 0.04 eV (root mean square; 5% of their mean). Against the RPA at the same structures, 227 barriers differed by 14% of their mean in r²SCAN, 8% in HSE06, 7% in DD-PBE0 and 18% in HISS (root mean squares). On average r²SCAN's were 7% lower, and HISS's 7% higher. The following tests are of the same methods in amorphous In–Ga–Zn oxides, and not in this film. At 34 sites r²SCAN's search was repeated with twice the effort and another seed. Of their 50 lowest barriers, 37 stayed within 0.05 eV. The rest moved by a median of 24%, and three several-fold, mostly as the defect began in another form. At the full cutoff and with opposite finite differences, 12 hops' r²SCAN prefactors moved by 0.08 of a decade (root mean square; 20%), but the harmonic approximation itself wasn't tested. Converged again in cells eight times as large, in r²SCAN at the lower cutoff, 61 barriers moved by 0.10 eV (root mean square; 12% of their mean), and most where the defect rearranges the film widely. Nine more had saddles whose filled level lay over r²SCAN's conduction edge or within 0.3 eV of it, and at least four of those ionised. Even with their electrons kept at the defect, the nine fell by 25% on average (17% in HSE06 at those structures), and two by over 75%. ", "lab_check": "Nothing that this method gives for defects in this film has been checked against measurements. Against six measured amorphous oxides with Sn or Mg, HSE06's gaps were on average 31% too narrow, and HISS's and DD-PBE0's 12 and 15% off (root mean squares). What follows is of the same method in oxides of In, Ga and Zn alone. We found no measurement of single hops in a film, or of H⁻'s, so only H⁺'s long-range diffusion was tested. For H⁺ in crystalline In₂O₃, HSE06's diffusivity at 450 °C was 6 times the measured one, within our bar of 30 times, but its activation energy was 44% (0.21 eV) too high, which misses our bar of 25%. In amorphous InGaZnO₄, HSE06's diffusivity (a geometric mean of eight cells) was off from four measured ones by a factor of 12 (from the logarithms' root mean square), within the bar of 30, being about 12 times too low at 100 °C and 19 times too high at 400. Its activation energy was 54% (0.44 eV) over the slope through those four, which misses the bar of 25%, and the other methods' were 46 to 68% over. The search was widened after the first comparison, in which HSE06 had a factor of 14 and 61%. The four are from one study, by way of a later paper's figure, of films rich in H whose ratio we took to be 1:1:1, and don't lie on one line: deuterium's slope up to 200 °C is 0.89 eV, and H's from 300 °C is 1.29. In crystalline ZnO, where we set no bar as measured slopes disagree, HSE06's diffusivity at 300 °C was about 85 times two measured ones, which traps may lower. Models of films' anneals and transistors' drift that were built on like calculations have missed their tests against measurements.", "cell": {"atoms": "In56 W4 O96", "side_Å": 12.8, "film's_density_g/cm³": 7.04}, "site": "cell 3, site 133, an O that was chosen at random, apart from its cell's others", "charges": [{"charge": "+1", "start": {"hydrogen_is": "a hydroxyl", "hydrogen": [{"nearest_O_Å": 0.988, "next_O_Å": 1.8, "between_those_O_Å": 2.7, "nearest_O's_metals": "In at 2.19 Å (5 O), In at 2.23 Å (6 O), In at 2.26 Å (6 O)", "Bader_charge_e": 0.61}]}, "search": "18 relaxations at neighbouring places, 42 NEBs and 54 saddles", "hops": [{"hop": "the proton moves to another O", "saddles_on_the_way": 3, "at_the_highest": "a rearrangement on the way", "H_moves_Å": [0.8], "film's_change": {"furthest_move": "O by 0.30 Å", "bonds_broken": "1 In–O"}, "saddle": {"its_unstable_mode_moves_most": "O", "hydrogen": [{"nearest_O_Å": 1.013, "next_O_Å": 1.62, "between_those_O_Å": 2.61, "nearest_O's_metals": "In at 2.14 Å (5 O), In at 2.22 Å (6 O), In at 2.26 Å (5 O)", "Bader_charge_e": 0.62}], "moving_O's_metals": "In at 2.07 Å (6 O), In at 2.10 Å (5 O), In at 2.12 Å (6 O)", "atoms_within_3.5_Å_of_the_moving_O_xyz": "O 0.00 0.00 0.00; In 1.61 -1.28 0.26; In -1.72 0.87 0.83; In -0.86 -0.69 -1.81; O 2.05 0.61 1.62; O 1.05 -1.82 -1.80; O -0.16 1.22 -2.51; O -2.53 0.46 -1.16; In 1.24 2.27 -1.42; O 0.19 -3.00 0.56; O -0.78 2.00 2.43; O -2.55 -0.86 1.84; O -1.69 -2.60 -1.38", "imaginary_wavenumber_cm⁻¹": 50}, "end": {"hydrogen_is": "a hydroxyl", "hydrogen": [{"nearest_O_Å": 1.015, "next_O_Å": 1.6, "between_those_O_Å": 2.6, "nearest_O's_metals": "In at 2.15 Å (5 O), In at 2.22 Å (6 O), In at 2.25 Å (5 O)", "Bader_charge_e": 0.62}]}, "end_over_the_start_eV": {"r²SCAN": 0.05, "HSE06": 0.05, "DD-PBE0": 0.05, "HISS": 0.06, "HSE06, relaxed": 0.05}, "barrier's_range_across_methods": {"eV": 0.04, "percent_of_their_mean": 16}, "zero-point_change_eV": -0.01, "rates": {"100 °C": {"prefactor_THz": 7.4, "log10_of_the_rate_per_second": {"r²SCAN": 9.3, "HSE06": 9.5, "DD-PBE0": 9.5, "HISS": 9.0, "HSE06, relaxed": 9.5}, "range_in_decades": 0.6, "H's_rate_over_D's": 1.1}, "250 °C": {"prefactor_THz": 7.0, "log10_of_the_rate_per_second": {"r²SCAN": 10.3, "HSE06": 10.5, "DD-PBE0": 10.5, "HISS": 10.1, "HSE06, relaxed": 10.4}, "range_in_decades": 0.4, "H's_rate_over_D's": 1.1}, "400 °C": {"prefactor_THz": 6.7, "log10_of_the_rate_per_second": {"r²SCAN": 10.9, "HSE06": 11.0, "DD-PBE0": 11.0, "HISS": 10.7, "HSE06, relaxed": 11.0}, "range_in_decades": 0.3, "H's_rate_over_D's": 1.1}}}, {"hop": "the proton moves to another O", "saddles_on_the_way": 3, "H_moves_Å": [3.11], "film's_change": {"furthest_move": "O by 1.54 Å", "move_over_0.5_Å": "5 O and 2 In", "bonds_broken": "6 In–O", "bonds_made": "4 In–O"}, "saddle": {"its_unstable_mode_moves_most": "H", "hydrogen": [{"nearest_O_Å": 1.18, "next_O_Å": 1.29, "between_those_O_Å": 2.47, "nearest_O's_metals": "In at 2.14 Å (5 O), In at 2.17 Å (6 O), In at 2.22 Å (6 O)", "Bader_charge_e": 0.6}], "atoms_within_3.5_Å_of_the_moving_H_xyz": "H 0.00 0.00 0.00; O 0.90 0.57 0.50; O -0.96 -0.63 -0.58; In 1.53 0.86 -1.56; In -2.32 0.31 0.78; O -0.36 2.07 -1.30; O -1.11 -0.88 2.03; In -0.40 -2.34 0.74; In 2.32 -0.71 1.47; In 0.40 2.64 1.09; O 1.00 -0.82 -2.65; O -1.71 2.27 1.16; O 2.85 -1.03 -0.57; In -0.94 -1.72 -2.46; O 0.20 -3.14 -1.20", "imaginary_wavenumber_cm⁻¹": 869}, "end": {"hydrogen_is": "a hydroxyl", "hydrogen": [{"nearest_O_Å": 0.982, "next_O_Å": 1.72, "between_those_O_Å": 2.67, "nearest_O's_metals": "In at 2.17 Å (6 O), In at 2.19 Å (6 O), In at 2.44 Å (5 O)", "Bader_charge_e": 0.6}]}, "end_over_the_start_eV": {"r²SCAN": 0.21, "HSE06": 0.14, "DD-PBE0": 0.15, "HISS": 0.15, "HSE06, relaxed": 0.12}, "barrier_eV": {"HSE06": 0.73, "DD-PBE0": 0.73, "HISS": 0.85, "HSE06, relaxed": 0.71}, "barrier's_range_across_methods": {"eV": 0.15, "percent_of_their_mean": 20}, "zero-point_change_eV": -0.12, "rates": {"100 °C": {"prefactor_THz": 2000.0, "log10_of_the_rate_per_second": {"r²SCAN": 5.5, "HSE06": 5.5, "DD-PBE0": 5.5, "HISS": 3.8, "HSE06, relaxed": 5.7}, "range_in_decades": 2.0, "H's_rate_over_D's": 4.2}, "250 °C": {"prefactor_THz": 630.0, "log10_of_the_rate_per_second": {"r²SCAN": 7.8, "HSE06": 7.8, "DD-PBE0": 7.8, "HISS": 6.6, "HSE06, relaxed": 8.0}, "range_in_decades": 1.4, "H's_rate_over_D's": 2.8}, "400 °C": {"prefactor_THz": 360.0, "log10_of_the_rate_per_second": {"r²SCAN": 9.1, "HSE06": 9.1, "DD-PBE0": 9.1, "HISS": 8.2, "HSE06, relaxed": 9.3}, "range_in_decades": 1.1, "H's_rate_over_D's": 2.2}}}, {"hop": "the proton moves to another O", "saddles_on_the_way": 4, "H_moves_Å": [3.52], "film's_change": {"furthest_move": "O by 1.53 Å", "move_over_0.5_Å": "4 O and 1 In", "bonds_broken": "7 In–O", "bonds_made": "5 In–O"}, "saddle": {"its_unstable_mode_moves_most": "H", "hydrogen": [{"nearest_O_Å": 1.204, "next_O_Å": 1.23, "between_those_O_Å": 2.37, "nearest_O's_metals": "In at 2.10 Å (6 O), In at 2.14 Å (5 O), In at 2.28 Å (6 O)", "Bader_charge_e": 0.59}], "atoms_within_3.5_Å_of_the_moving_H_xyz": "H 0.00 0.00 0.00; O -0.65 0.64 0.79; O 1.00 -0.62 -0.36; In 0.43 -1.12 1.77; In 0.81 0.72 -2.10; In 0.77 2.21 1.09; O -1.38 -1.37 -1.77; O 1.04 2.43 -1.01; O 1.50 0.62 2.37; O -1.25 1.19 -2.54; O -3.04 0.45 -0.55; O -0.56 -2.88 1.10; In -2.57 1.06 1.52; W -2.51 -0.08 -2.22; In 2.13 -2.16 -1.49; O 1.42 -0.94 -3.03", "imaginary_wavenumber_cm⁻¹": 1029}, "end": {"hydrogen_is": "a hydroxyl", "hydrogen": [{"nearest_O_Å": 0.97, "next_O_Å": 2.11, "between_those_O_Å": 2.64, "nearest_O's_metals": "In at 2.13 Å (6 O), In at 2.16 Å (5 O), In at 2.42 Å (6 O)", "Bader_charge_e": 0.59}]}, "end_over_the_start_eV": {"r²SCAN": 0.34}, "barrier_eV": {"HSE06": 0.96, "DD-PBE0": 0.96, "HISS": 1.04, "HSE06, relaxed": 0.93}, "barrier's_range_across_methods": {"eV": 0.11, "percent_of_their_mean": 11}, "zero-point_change_eV": -0.13, "rates": {"100 °C": {"prefactor_THz": 12000.0, "log10_of_the_rate_per_second": {"r²SCAN": 2.7, "HSE06": 3.1, "DD-PBE0": 3.1, "HISS": 2.0, "HSE06, relaxed": 3.5}, "range_in_decades": 1.5, "H's_rate_over_D's": 5.3}, "250 °C": {"prefactor_THz": 3100.0, "log10_of_the_rate_per_second": {"r²SCAN": 5.9, "HSE06": 6.3, "DD-PBE0": 6.2, "HISS": 5.5, "HSE06, relaxed": 6.6}, "range_in_decades": 1.1, "H's_rate_over_D's": 3.1}, "400 °C": {"prefactor_THz": 1600.0, "log10_of_the_rate_per_second": {"r²SCAN": 7.8, "HSE06": 8.0, "DD-PBE0": 8.0, "HISS": 7.4, "HSE06, relaxed": 8.3}, "range_in_decades": 0.8, "H's_rate_over_D's": 2.4}}, "notes": ["At the end, relaxing in HSE06 led to another structure, with a move of 0.5 Å, so that has no value.", "Its prefactor is unusually large, as the modes are much softer at the saddle. The harmonic rate may be too high, or another of its saddles may limit it."]}]}, {"charge": "−1", "start": {"hydrogen_is": "H on metal", "hydrogen": [{"nearest_O_Å": 2.453, "its_metals": "In at 1.72 Å (5 O), In at 1.86 Å (6 O)", "Bader_charge_e": -0.4}]}, "search": "60 relaxations at neighbouring places, 15 NEBs and 18 saddles", "ionising": "It can give electrons to the conduction band, as it becomes a hydroxyl. In r²SCAN the lowest such way found has its top 0.58 eV over the start. That is only an upper bound, and has no rate, since the band lies well over its true edge at this k-point.", "hops": "None with a converged saddle and its electrons trapped all the way was found within about 2.5 eV, which doesn't show that there is none."}], "note_on_the_runs": "A run of rough relaxations has up to four, with the time of all and the steps of the longest.", "run_times": ["rough r²SCAN relaxations of a search, in our DFT code, 22 runs (157 atoms): 242 to 1,228 s each on 4 vCPUs (AMD EPYC, Intel Xeon).", "rough r²SCAN bands, with their saddles and descents, in our DFT code, 57 runs (157 atoms): 210 to 9,269 s each on 4 vCPUs (AMD EPYC, Intel Xeon).", "r²SCAN saddle search and single point, in our DFT code, 4 runs (157 atoms): 359 to 597 s each on 8 vCPUs (AMD EPYC, Intel Xeon).", "single points in HSE06, DD-PBE0, HISS, with the search for lower states, in our DFT code, 6 runs (157 atoms): 45 to 71 s each on one H100.", "HSE06 saddle search and single point, in our DFT code, 3 runs (157 atoms): 32 to 44 s each on one H100.", "r²SCAN relaxation and single point, in our DFT code, 3 runs (157 atoms): 375 to 881 s each on 8 vCPUs (Intel Xeon).", "HSE06 relaxation and single point, in our DFT code, 3 runs (157 atoms): 24 to 29 s each on one H100.", "the whole cell's rough r²SCAN force constants, by finite differences, in our DFT code, 7 runs (157 atoms): 174 to 223 s each on one H100.", "single points in r²SCAN, HSE06, DD-PBE0, HISS, with the search for lower states, in our DFT code, 5 runs (157 atoms): 45 to 72 s each on one H100."]}